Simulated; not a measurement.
{"formula": "Cr2Ni5Rh2", "space_group": "C2/m", "property": "orbital make-up of the electronic states", "method": {"name": "r²SCAN, with Löwdin's projections of the states", "program": "our DFT code", "known_error": "In our tests on 61 crystals, our DFT code and VASP agreed within 0.05 eV on a centre and 1 point on a share nine times in ten, but another choice of orbitals often changes a share by 10 to 60% of itself, and typically moves a centre by 0.1 eV, or by 0.3 for an early metal's d and 0.7 for a metal's p."}, "notes": ["Our DFT code projects the states on free atoms' orbitals, made orthogonal by Löwdin's method, and our own script averages over energy, so counts and shares are approximate.", "A shell's centre is the mean energy of the middle 80% of its filled states, over all its element's atoms, and its marks are the means around their 10% and 90% points. Its count includes its share of the bonds, so a formally empty shell has one too.", "Energies are from the Fermi level, and states are counted down to −12 eV, or −17 for Cr 3d. A shell may have gaps between its marks, so its centre is a mean and needn't be a level. Weight in a distant band can pull a mark far out, and the centre too.", "Densities of states are of both spins, and are converged to about 5%, except beside narrow peaks and in dips. Those at the Fermi level are averaged over about 0.1 eV, so beside a steep edge they take in its tail.", "The rest of the states lies in shells that aren't named, such as most elements' outer s, or in no orbital, as between the atoms. Most metals' empty p shells aren't projected on, so their neighbours' counts and shares take in part of that weight.", "The remaining notes are on the crystal's structure and ground state.", "r²SCAN puts the magnetic metals Cr, Fe and Co too low in energy beside many of their compounds, so one that has been made can seem unstable, most of all where that element is among its competing phases.", "r²SCAN can give a metal moments that are too large, or that the real one lacks, and can choose the wrong order."], "values": {"filled_shells": {"Cr 3d": {"electrons_per_atom": 5.0, "centre_eV": -2.34, "lower_mark_eV": -4.7, "upper_mark_eV": -0.4}, "Ni 3d": {"electrons_per_atom": 8.8, "centre_eV": -2.0, "lower_mark_eV": -3.9, "upper_mark_eV": -0.5}, "Rh 4d": {"electrons_per_atom": 8.3, "centre_eV": -3.19, "lower_mark_eV": -5.0, "upper_mark_eV": -0.7}}, "states_at_the_fermi_level_per_eV_per_atom": 1.1, "mean_states_per_eV_per_atom_in_ranges_from_the_fermi_level": {"−1.5 to 0 eV": 1.75, "−0.3 to 0 eV": 1.31, "0 to 0.3 eV": 1.13, "0 to 1.5 eV": 0.77}, "shares_at_the_fermi_level_percent": {"Ni 3d": 54, "Cr 3d": 21, "Rh 4d": 17, "the rest": 7}, "states_at_the_fermi_level_per_eV_per_atom_of_its_element": {"Cr 3d": 1.07, "Ni 3d": 1.08, "Rh 4d": 0.86}}, "structure": {"cell": {"a": 10.868, "b": 3.58, "c": 5.735, "beta": 108.2}, "sites": [["Cr", "4i", 0.4414, 0, 0.67], ["Ni", "2a", 0, 0, 0], ["Ni", "4i", 0.2185, 0, 0.3294], ["Ni", "4i", 0.3325, 0, 0.9949], ["Rh", "4i", 0.1137, 0, 0.6732]], "relaxed_in": "r²SCAN", "starting_structure": "a calculated one from the Alexandria database"}, "ground_state": {"method": "r²SCAN", "program": "our DFT code", "energy_above_hull_meV_per_atom": 86, "magnetic_order": "antiferromagnetic"}, "notes_on_the_results": {"notes": ["Within 1.5 eV of the Fermi level the density of states, per eV and atom and averaged over about 0.1 eV, is highest (2.08) at −0.95 eV. Within 1.5 eV of the Fermi level it is lowest (0.57) at +0.90 eV."]}, "run_times": {"this_property": ["Our DFT code, r²SCAN single point with density of states (18 atoms, 294 k-points, 1,560-point k-mesh for the density of states, spin-polarised): 4.6 min on 16 vCPUs (AMD EPYC)."]}}